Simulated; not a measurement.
{"molecule": "BaMe2", "what": "The cross section and rate for the ionisation of dimethylbarium by electrons, with its polarisability, in the gas", "formula": "C2H6Ba", "ligands": {"Me": "methyl"}, "about": "Each species is calculated as one molecule in vacuum, in its lowest form found. Molecules are chosen to fill series, and some have never been made.", "series": ["The ions of MMe2, in the gas", "The ions of BaX2, in the gas"], "method": {"structure": "The lowest form found of the neutral, a singlet, from starts that the learned potential OrbMol-v2 proposed. It was relaxed in ωB97X-D3(BJ), in PySCF.", "cross_section": "The binary-encounter-Bethe (BEB) model of Kim and Rudd (Phys. Rev. A 50, 3954), a formula with no fitted constant, on the binding and kinetic energies of Hartree–Fock orbitals from PySCF 2.15.1. Those are in def2-TZVP. The level with the largest share (94%) of the orbital that ωB97X-D3(BJ)'s ion lacks is moved to ωB97M-V's vertical ionisation energy, as is any that lies above that, and the others keep Hartree–Fock's energies, which are often too deep. The rates depend strongly on those levels, so they're rougher than the peak. It's the total over all the ions that a collision gives, but leaves out excitation followed by autoionisation. Orbitals of like energies are listed together. Atoms beyond Ne have that basis uncontracted, and SBKJC core potentials, after Huo and Kim (Chem. Phys. Lett. 319, 576). Ionisation from those cores is left out. Ba's 5p shell would add 12% to BaF2's peak.", "on_G₀W₀'s_levels": "The same sum, on ωB97X-D3(BJ)'s orbitals in that basis, with their binding energies from PySCF's G₀W₀ (density-fitted, by analytic continuation), and with no level moved. Each estimates a band of the photoelectron spectrum, without spin–orbit coupling, though beyond about 20 eV a real band often breaks up into satellites. Levels that DFT puts deeper than 40 eV only keep DFT's energies, and are marked so. A level's make-up is Löwdin's, in the free atoms' orbitals.", "dipole_and_polarisability": "ωB97M-V without its VV10 term, in PySCF, with all electrons in x2c-TZVPPall and diffuse functions. The polarisability is the electronic part alone, from the dipole in small static fields."}, "checks_against_measurements": ["On 13 measured peak cross sections of main-group molecules (etchants, CO2 and halides of Si, Ga, Ge and Sn), BEB on Hartree–Fock's levels is off by a mean of 1.54 Å² (20.6%), and it misses the limits that were set beforehand (20% in values, 50% in their differences, and 85% of those with the right sign). Its mean signed error is -9.8%, and its largest is 3.71 Å². Its differences between related molecules are 38% off, and 10 of the 11 that are clearly not zero have the right sign. On those 13, BEB on G₀W₀'s levels is off by 22.7%, and misses the limits too. On 7 more (alcohols, oxides of nitrogen and C2H2), which are too few to judge, the two are off by 12.5% and 20.6%, or 16.1% and 19.5% with a rough value for SiMe4.", "The rates, and the cross sections away from the peak, aren't checked.", "On 240 measured photoelectron bands up to 20 eV, of 50 small closed-shell molecules with no metal (matched in order), G₀W₀ is off by a mean of 0.24 eV (1.6%) and at most 1.0 eV, which passes the limit of 3% that was set beforehand. On 58 measured first bands of closed shells, many with heavy atoms, G₀W₀ is off by a mean of 0.15 eV (1.3%) and at most 0.5 eV, which passes the limit of 3% that was set beforehand. Radicals' aren't checked.", "On 16 measured polarisabilities (of hydrides, halides, three metallocenes and OsO4), ωB97M-V is off by a mean of 0.31 Å³ (3.6%), which passes the limit of 6% that was set beforehand, as do its trends. It had no case like this one, so this counts as unchecked."], "vertical_ionisation_energy_eV": {"ωB97M-V": 6.99, "PBE0-D3(BJ)": 6.67, "r²SCAN-D4": 6.47, "B2GP-PLYP-D3(BJ)": 6.78, "CCSD(T)": 6.94}, "Hartree–Fock_orbitals_[binding_eV,kinetic_eV,electrons]": [[7.2, 26.2, 2, "moved to the ionisation energy"], [7.5, 24.3, 2], [12.2, 24.0, 8], [22.3, 31.5, 4], [302.2, 436.0, 4]], "BEB_cross_section_Å²": {"8 eV": 0.529, "10 eV": 1.87, "12 eV": 3.0, "15 eV": 5.33, "20 eV": 8.28, "30 eV": 11.5, "50 eV": 13.2, "70 eV": 12.9, "100 eV": 11.8, "200 eV": 8.62, "500 eV": 4.75, "1000 eV": 2.8}, "its_peak": {"eV": 54, "Å²": 13.2}, "BEB_rate_coefficient_for_Maxwellian_electrons_m³_per_s": {"kT = 2 eV": {"value": 1.9e-15, "with_the_methods'_highest_and_lowest_ionisation_energies": [1.9e-15, 2.4e-15]}, "kT = 3 eV": {"value": 9.1e-15, "with_the_methods'_highest_and_lowest_ionisation_energies": [9.1e-15, 1.1e-14]}, "kT = 5 eV": {"value": 3.7e-14, "with_the_methods'_highest_and_lowest_ionisation_energies": [3.7e-14, 4.1e-14]}, "kT = 10 eV": {"value": 1.3e-13, "with_the_methods'_highest_and_lowest_ionisation_energies": [1.3e-13, 1.4e-13]}}, "on_G₀W₀'s_levels": {"G₀W₀_levels_[binding_eV,kinetic_eV,electrons,make-up]": [[6.7, 27.0, 2, "82% C 2p"], [7.0, 24.7, 2, "80% C 2p"], [11.6, 24.4, 8, "57% C 2p, 41% H 1s"], [19.4, 32.4, 4, "50% C 2s, 45% H 1s"], [276.4, 435.6, 4, "100% C 1s", "DFT's"]], "BEB_cross_section_Å²": {"8 eV": 0.874, "10 eV": 2.34, "12 eV": 3.71, "15 eV": 6.33, "20 eV": 9.46, "30 eV": 12.9, "50 eV": 14.6, "70 eV": 14.2, "100 eV": 12.9, "200 eV": 9.35, "500 eV": 5.13, "1000 eV": 3.02}, "its_peak": {"eV": 52, "Å²": 14.6}, "BEB_rate_coefficient_for_Maxwellian_electrons_m³_per_s": {"kT = 2 eV": 2.5e-15, "kT = 3 eV": 1.1e-14, "kT = 5 eV": 4.4e-14, "kT = 10 eV": 1.5e-13}, "agreement": "Its first level, at 6.73 eV, is 4% below ωB97M-V's vertical ionisation energy. Its peak is 10% above that on Hartree–Fock's levels, and its rate at kT = 3 eV is 23% above theirs."}, "in_ωB97M-V": {"dipole_moment_D": 7.1, "mean_polarisability_Å³": 12.1}, "atoms_in_ωB97X-D3(BJ)_Å": "Ba 0.000 0.000 0.000; C 1.301 1.675 -1.559; H 2.114 2.172 -1.007; H 1.780 1.202 -2.432; H 0.680 2.487 -1.970; C 0.971 -0.017 2.446; H 0.248 0.286 3.221; H 1.359 -0.995 2.775; H 1.815 0.684 2.538", "run_times": ["ωB97X-D3(BJ) relaxations of a neutral species, with its vibrations, and its single points in four functionals and with spin–orbit coupling, and its ions at that structure, its Hartree–Fock orbitals and its dipole in small fields, in PySCF (9 atoms): 294 s on 4 vCPUs (Intel Xeon).", "ωB97X-D3(BJ) single points of a neutral and its cation, with the neutral's Hartree–Fock orbitals and G0W0 levels, in PySCF (9 atoms): 25 s on 4 vCPUs (AMD EPYC)."]}